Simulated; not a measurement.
{"formula": "CaPtSn", "space_group": "Pnma", "property": "surface energy and work function", "of": {"face": "(1 0 0)", "termination": "Ca, with Sn at 1.10 Å beneath it as cut"}, "method": {"name": "r²SCAN on a slab", "program": "dft", "known_error": "In our r²SCAN tests, work functions were 0.2 eV too low on average and up to 0.7 (37 faces of 16 crystals), and five elements' mean surface energies within 21% of measurement; compounds' are untested."}, "notes": ["The surface stress is rough: in our test on one face of a metal, it went from 0.8 to 1.9 N/m with the mesh and the thickness.", "The cut breaks 16.4 Ca–Sn (3.28 to 3.31 Å), 10.9 Ca–Pt (3.30 Å), 8.2 Ca–Ca (3.76 to 3.81 Å) and 5.5 Pt–Sn (2.78 Å) bonds per nm², for the two new faces together.", "The slab is bare and stoichiometric. A learned potential (PET-OMat) chose its cut and starting positions, from which r²SCAN relaxed it. A reconstruction may have been missed, and no other thickness was tried.", "The values leave out spin–orbit coupling."], "structure": {"cell": {"a": 7.352, "b": 4.607, "c": 7.93}, "sites": [["Ca", "4c", 0.0186, 0.25, 0.187], ["Pt", "4c", 0.2909, 0.25, 0.8961], ["Sn", "4c", 0.1681, 0.25, 0.5755]], "relaxed_in": "r²SCAN", "starting_structure": "a calculated one from the Materials Project", "slab": {"atoms": 24, "thickness_A": 14.7, "surface_cell": {"a": 4.61, "b": 7.93, "gamma": 90.0}}}, "values": {"surface_energy_J_per_m2": 0.99, "work_function_eV": 2.71, "tensile_surface_stress_averaged_over_directions_N_per_m": 1.1, "outer_atoms_move_out_from_slab_middle_A": {"Ca": -0.27}}, "ground_state": {"method": "r²SCAN", "program": "dft", "energy_above_hull_meV_per_atom": 0, "magnetic_order": "none"}, "run_times": {"this_property": ["The learned potential PET-OMat, first guess at the structure, which DFT may not use (12 atoms): 17 s on 4 vCPUs (AMD EPYC).", "The learned potential PET-OMat, screening and relaxations of candidate slabs, 3 runs (at most 112 atoms): from 27 s (1 face) to 3.5 min (14 faces) on 16 vCPUs (AMD EPYC), summing to 4.5 min.", "r²SCAN relaxation in a fixed cell, 3 runs (24 atoms, cell with vacuum): from 32 s (32 k-points, 5 steps) to 55 s (40 k-points, 5 steps) on 16 vCPUs (AMD EPYC), summing to 2.0 min.", "r²SCAN single point, 6 runs: from 19 s (12 atoms, 756 k-points) to 83 s (24 atoms, 96 k-points, cell with vacuum) on 16 vCPUs (AMD EPYC), summing to 3.9 min.", "Together these used 2.8 vCPU-hours.", "These runs were for 3 cuts of its faces together."]}}